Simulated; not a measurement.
{"material": "amorphous Al₇₅Zr₂₅ oxide", "family": "silicate glasses and oxynitrides", "design": {"base": "Al", "second": "Zr", "second_percent": 25, "third": null, "third_percent": 0, "fourth": null, "fourth_percent": 0, "nitrogen": 0}, "nominal_atomic_percent": {"Al": 28.57, "O": 61.9, "Zr": 9.52}, "method": "One cell of this glass, which learned potentials quenched from the melt and DFT then relaxed. One cell's values scatter about the glass's. Springs kept the hot anions from pairing. So fast a quench leaves more disorder than a real glass has, and the composition may really crystallise or unmix. VASP then calculated the cells in r²SCAN+rVV10 at one k-point, without spin. A cell counts as relaxed if no force is over 0.15 eV/Å. A learned potential proposes how the ions follow a strain or a field, and directions in which it slides are pinned. That can leave one cell's modulus a fifth too high. The moduli are Voigt's averages, an upper bound. Neighbours are counted within 1.32 times the cation's usual distance to its three nearest anions, and their means are over the cations. The mean bond length averages each kind of bond's median. The formation energy is from the elements' crystals and molecules, whose runs had their own cutoff and k-meshes, with no correction. The electrons' responses are plain r²SCAN's. The spectrum is of independent electrons on a finer mesh, with the empty bands raised by HSE06's shift. Tauc's line is fitted where α is 30,000 to 200,000 per cm, and no gap is given where it ends well below the cells' lowest transitions. The index is at 633 nm, from ε∞ in a finite field, with that spectrum's dispersion.", "check_against_measurements": {"summary": "Against measurements on dense films and bulk glasses of oxides and oxynitrides, this method's mean error, and its root-mean-square error in a change, were: density 1% low and 5% (45 cases); Young's modulus 18% low and 21% (29 cases); index 1% high and 3% (34 cases); dielectric constant κ 3% low and 37% (76 cases); Tauc gap 13% low and 23% (31 cases, and 1 with no value). Over amorphous materials of all sorts, they were 1% high and 2% for 50 bond lengths, and 1% high and 13% for 53 coordination numbers. No formation energy or thermal conductivity was compared.", "properties": {"density": {"bar": "met", "least_change_taken_as_resolved": "12%"}, "Young's modulus": {"bar": "missed, with an error in a change of 21% (23% among films), against a bar of 11% and 64% for predicting no change", "least_change_taken_as_resolved": "26%"}, "refractive index": {"bar": "missed, with an error in a change of 4.1% among films, against a bar of 3.5% and 19% for predicting no change", "least_change_taken_as_resolved": "7%"}, "dielectric constant κ": {"bar": "missed, with an error in a change of 37% (45% among films), against a bar of 15% and 90% for predicting no change", "least_change_taken_as_resolved": "57%"}, "Tauc gap": {"bar": "missed, with an error in a change of 23%, against a bar of 9% and 39% for predicting no change", "least_change_taken_as_resolved": "26%"}, "mean bond length": {"bar": "missed, with an error in a change of 2.7% among films, against a bar of 2% and 22% for predicting no change", "least_change_taken_as_resolved": "4%"}, "mean coordination number": {"bar": "missed, with an error in a change of 13% (15% among films), against a bar of 10% and 69% for predicting no change", "least_change_taken_as_resolved": "17%"}}}, "atoms_in_the_cell": {"Al": 28, "O": 60, "Zr": 9}, "density_g_per_cm3": 3.885, "youngs_modulus_gpa": 152.614, "mean_coordination": 5.081, "mean_bond_length_angstrom": 1.908, "formation_energy_ev_per_atom": -3.335, "static_dielectric_constant": 12.545, "refractive_index": 1.832, "tauc_gap_ev": 5.656, "bulk_modulus_gpa": 128.531, "shear_modulus_gpa": 58.603, "electronic_dielectric_constant": 3.283, "hse06_gap_between_levels_at_gamma_ev": 5.427, "failures": [], "structure_from_the_learned_potential": {"cubic_cell_side_angstrom": 10.284, "positions_angstrom": {"Al": [[3.827, 5.0, 4.063], [6.939, 5.2, 5.31], [9.303, 9.245, 3.856], [8.64, 3.523, 7.314], [2.73, 9.904, 6.603], [8.352, 8.247, 1.608], [9.061, 6.641, 10.11], [6.006, 9.463, 6.258], [4.645, 8.89, 3.172], [6.2, 3.704, 2.723], [8.662, 5.98, 3.229], [2.359, 1.995, 8.197], [7.474, 2.986, 0.095], [1.755, 0.349, 2.627], [5.539, 8.483, 0.172], [5.263, 0.921, 8.398], [1.957, 2.34, 5.047], [7.096, 0.547, 3.559], [4.123, 6.182, 8.717], [6.065, 3.989, 8.054], [4.228, 7.225, 5.552], [6.223, 2.28, 5.666], [3.655, 0.834, 0.309], [1.589, 6.508, 9.363], [2.992, 7.528, 1.363], [6.512, 6.995, 7.845], [4.384, 1.634, 3.173], [0.929, 5.218, 1.696]], "O": [[7.355, 2.186, 2.918], [7.323, 4.779, 3.491], [5.186, 5.548, 5.056], [1.98, 0.55, 0.803], [0.54, 7.5, 8.292], [8.392, 6.216, 5.108], [3.83, 1.927, 9.195], [9.473, 7.577, 3.123], [6.589, 10.102, 7.879], [5.252, 2.794, 4.2], [7.179, 9.005, 0.397], [2.922, 9.058, 2.715], [4.684, 9.924, 9.882], [5.204, 8.532, 4.814], [1.974, 0.204, 8.166], [7.657, 3.786, 8.81], [1.533, 0.647, 5.749], [9.452, 9.554, 7.866], [4.4, 0.04, 6.913], [3.239, 6.017, 0.126], [2.664, 8.405, 5.749], [5.379, 0.202, 2.966], [4.641, 7.103, 7.248], [8.122, 6.477, 1.37], [2.167, 8.116, 10.165], [4.74, 4.531, 9.012], [9.581, 8.349, 0.295], [8.212, 6.863, 8.592], [9.983, 4.767, 2.905], [7.572, 3.458, 5.77], [4.159, 2.04, 1.49], [4.508, 4.574, 2.508], [9.0, 1.829, 7.496], [7.175, 8.065, 6.588], [0.3, 5.729, 0.071], [6.79, 1.479, 9.767], [2.45, 5.682, 8.005], [5.632, 2.443, 7.307], [9.798, 0.643, 10.096], [0.636, 9.52, 3.291], [9.816, 4.816, 7.222], [6.619, 5.358, 7.115], [1.163, 2.877, 9.037], [6.163, 3.75, 0.947], [9.0, 3.092, 0.974], [0.764, 6.409, 5.539], [2.43, 4.099, 4.628], [2.78, 1.384, 3.729], [1.72, 6.669, 2.27], [0.461, 1.768, 2.561], [5.577, 7.108, 9.402], [7.818, 9.374, 2.884], [6.571, 0.602, 5.288], [0.177, 2.787, 5.18], [2.479, 2.856, 6.705], [3.254, 6.672, 4.163], [9.816, 8.804, 5.492], [4.784, 7.891, 1.666], [1.945, 3.835, 1.229], [8.914, 0.732, 4.384]], "Zr": [[1.377, 4.744, 6.506], [0.713, 9.331, 9.39], [0.489, 2.318, 0.496], [9.273, 7.253, 6.752], [1.443, 7.725, 4.127], [3.997, 4.008, 0.631], [9.852, 0.605, 6.219], [8.025, 10.244, 9.26], [9.317, 2.807, 3.433]]}}, "structure_relaxed_by_dft": {"cubic_cell_side_angstrom": 10.273, "positions_angstrom": {"Al": [[3.82, 5.005, 4.052], [6.928, 5.197, 5.307], [9.291, 9.239, 3.858], [8.637, 3.503, 7.305], [2.728, 9.89, 6.597], [8.345, 8.237, 1.606], [9.046, 6.612, 10.101], [5.996, 9.453, 6.247], [4.637, 8.875, 3.167], [6.189, 3.706, 2.714], [8.65, 5.975, 3.23], [2.365, 1.993, 8.179], [7.466, 2.99, 0.089], [1.75, 0.356, 2.626], [5.541, 8.471, 0.174], [5.268, 0.926, 8.396], [1.957, 2.345, 5.04], [7.088, 0.548, 3.549], [4.114, 6.177, 8.7], [6.057, 3.988, 8.043], [4.216, 7.222, 5.539], [6.213, 2.276, 5.656], [3.656, 0.832, 0.315], [1.587, 6.494, 9.352], [2.99, 7.518, 1.364], [6.5, 6.991, 7.836], [4.379, 1.631, 3.173], [0.926, 5.2, 1.693]], "O": [[7.345, 2.187, 2.909], [7.317, 4.771, 3.49], [5.177, 5.547, 5.048], [1.978, 0.562, 0.806], [0.538, 7.486, 8.288], [8.383, 6.208, 5.102], [3.828, 1.927, 9.19], [9.466, 7.571, 3.134], [6.582, 10.087, 7.866], [5.249, 2.79, 4.194], [7.181, 8.997, 0.391], [2.919, 9.056, 2.694], [4.68, 9.909, 9.873], [5.201, 8.526, 4.807], [1.982, 0.201, 8.16], [7.651, 3.785, 8.793], [1.53, 0.654, 5.753], [9.445, 9.535, 7.864], [4.396, 0.043, 6.902], [3.232, 6.008, 0.125], [2.659, 8.394, 5.737], [5.372, 0.198, 2.965], [4.632, 7.1, 7.235], [8.116, 6.463, 1.38], [2.168, 8.105, 10.153], [4.726, 4.522, 8.994], [9.583, 8.314, 0.304], [8.196, 6.853, 8.587], [9.974, 4.763, 2.908], [7.569, 3.447, 5.761], [4.162, 2.036, 1.492], [4.504, 4.57, 2.505], [8.948, 1.798, 7.506], [7.165, 8.058, 6.577], [0.298, 5.706, 0.069], [6.762, 1.489, 9.749], [2.447, 5.675, 7.993], [5.627, 2.44, 7.299], [9.787, 0.633, 10.097], [0.636, 9.515, 3.294], [9.799, 4.808, 7.217], [6.606, 5.355, 7.105], [1.14, 2.851, 9.005], [6.158, 3.758, 0.938], [8.988, 3.091, 0.967], [0.768, 6.403, 5.537], [2.423, 4.106, 4.617], [2.775, 1.382, 3.733], [1.707, 6.66, 2.258], [0.461, 1.776, 2.568], [5.57, 7.098, 9.39], [7.809, 9.363, 2.878], [6.565, 0.602, 5.278], [0.177, 2.795, 5.196], [2.506, 2.857, 6.692], [3.266, 6.685, 4.125], [9.799, 8.803, 5.496], [4.784, 7.875, 1.666], [1.945, 3.823, 1.22], [8.905, 0.738, 4.376]], "Zr": [[1.372, 4.731, 6.493], [0.715, 9.314, 9.386], [0.487, 2.312, 0.497], [9.26, 7.238, 6.75], [1.434, 7.716, 4.114], [4.002, 4.002, 0.622], [9.839, 0.595, 6.223], [8.021, 10.25, 9.236], [9.295, 2.813, 3.442]]}}, "run_times": ["melt and quench on the learned potential PET-MAD-S 1.6 (with VASP's single points, to correct its pressure), 5 runs (97 to 100 atoms): 5,028 to 6,593 s each on 4 vCPUs (AMD EPYC, Intel Xeon).", "r²SCAN+rVV10 relaxation in VASP, 6 runs (97 to 100 atoms): 189 to 270 s each on 16 vCPUs (AMD EPYC, Intel Xeon).", "r²SCAN response to a field in VASP, 4 runs (97 to 100 atoms): 802 to 1,256 s each on 16 vCPUs (AMD EPYC, Intel Xeon).", "r²SCAN+rVV10 force constants in VASP, 4 runs (97 to 100 atoms): 506 to 640 s each on 16 vCPUs (AMD EPYC).", "r²SCAN+rVV10 elastic constants in VASP, 6 runs (97 to 100 atoms): 415 to 946 s each on 16 vCPUs (AMD EPYC).", "HSE06 levels in VASP, 4 runs (97 to 100 atoms): 109 to 171 s each on 16 vCPUs (AMD EPYC, Intel Xeon).", "r²SCAN optical spectrum in VASP, 4 runs (97 to 100 atoms): 413 to 629 s each on 16 vCPUs (AMD EPYC, Intel Xeon).", "melt and quench on the learned potential PET-MAD-S 1.6 (100 atoms): 10,205 s on 4 vCPUs (AMD EPYC)."]}